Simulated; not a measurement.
{"formula": "Pd6Sn2Sb", "space_group": "P-62m", "property": "optical response and colour of a metal", "method": {"name": "r²SCAN", "program": "dft", "known_error": "In our tests on 21 metals, its reflectance near 633 nm missed the measured one by 4 percentage points in the median, but by 19 to 28 in copper, TiN and AuAl₂, and in an earlier test by 38 in VN."}, "notes": ["The spectrum is that of independent particles, without local fields or spin–orbit coupling. The free electrons' damping isn't calculated, but taken as 0.1 eV. The transitions between bands are smeared by 0.1 eV, and their lifetimes, which would smooth peaks and dips, are left out.", "A reflectance is a flat surface's at normal incidence, and the colour is that of its mirror reflection in daylight. They and ε are means over polarisations. The film is free-standing and has that mean ε, and the sunlight is AM1.5G. The sphere is far smaller than the wavelength, and a value for a range is a mean over photon energy.", "The lowest plasmon is taken as the first energy at which ε₁ rises through zero with an ε₂ under 2, or under 5 if that zero is sharp. The strongest peak of energy loss can lie far higher. Over 8 eV ε₁ often grazes zero, so the plasmon can be many eV wide, and another zero could have counted. Its energy hasn't been tested against measurement."], "values": {"unscreened_plasma_energy_of_free_electrons_eV": 4.48, "least_unscreened_plasma_energy_over_polarisations_eV": 4.41, "polarisation_of_plasmon_and_onset": "none, as they are those of the mean ε", "lowest_plasmon_eV": 17.58, "interband_onset_eV": null, "reflectance_percent": {"450 nm": 53, "550 nm": 59, "633 nm": 60, "650 nm": 60}, "permittivity_at_633_nm": {"ε1": -5.1, "ε2": 20}, "interband_ε2": {"0.5 eV": 46, "0.75 eV": 50, "1 eV": 39, "1.25 eV": 28, "1.5 eV": 23, "2 eV": 19, "3 eV": 8.6, "5 eV": 6.5}, "plasmonic_quality_−ε1/ε2_at_633_nm": 0.25, "colour_CIELAB": {"L*": 81, "a*": -2, "b*": 5, "C*": 6}, "sunlight_absorbed_by_an_opaque_piece_percent": 39, "daylight_through_a_10_nm_film_percent": 25, "width_of_hyperbolic_range_eV": 0.0, "absorption_of_a_small_sphere_in_water_um2_per_um3": {"400 to 700 nm": 21, "700 to 1350 nm": 5.2}, "mean_interband_ε2_from_800_to_2500_nm": 37}, "structure": {"cell": {"a": 7.359, "c": 3.292}, "sites": [["Pd", "3f", 0.2886, 0, 0], ["Pd", "3g", 0.6241, 0, 0.5], ["Sn", "2c", "1/3", "2/3", 0], ["Sb", "1b", 0, 0, 0.5]], "relaxed_in": "r²SCAN", "starting_structure": "a calculated one from the Alexandria database"}, "ground_state": {"method": "r²SCAN", "program": "dft", "energy_above_hull_meV_per_atom": 0, "magnetic_order": "none"}, "notes_on_the_results": {"notes": ["The free electrons' plasma energy is 4.48 eV (4.4 across c and 4.6 along c). The mean ε₁ first rises through zero at 3.49 eV, but with an ε₂ of 7.4 that is too damped to count as a plasmon. The lowest zero that is sharp, or has little loss, is the plasmon at 17.58 eV.", "Up to 8 eV, the mean ε₂ of the transitions between bands has a local peak of 9.1 at 4.1 eV. It is already over 1 at 0.3 eV, the lowest energy that is looked at, so no onset is given. A clear window, in which it stays under 1 just above the plasmon, is looked for only where the plasmon lies under 5 eV.", "At 633 nm, depending on the polarisation, it reflects 61% across c and 57% along c, a contrast of 4 points.", "The absorption of a small sphere of it in water has no strong, clear peak between 0.5 and 5 eV, but rises to 65 μm² per μm³ by 5 eV. The sphere's plasmon needs ε₁ near −3.5 and a small ε₂.", "From 4.87 eV to 6.09 eV, ε₁ is negative for one polarisation and positive for another, and that is the widest of several such stretches. But to count as hyperbolic it has to be larger in size than ε₂ in both, and no such range is 0.05 eV wide. Within that stretch it comes nearest at 5.56 eV, where ε is −0.64 + 6.2i across c and 1.2 + 7.2i along c."]}, "run_times": {"this_property": ["r²SCAN single point with independent-particle optics (9 atoms, 468 k-points, 155 bands, k·p interpolation between the k-points): 1.9 min on 4 vCPUs (AMD EPYC)."]}}